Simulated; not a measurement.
{"formula": "CuCl", "space_group": "F-43m", "property": "the electronic and static permittivities, Born charges and optical vibrations at Γ", "method": {"name": "the dielectric response, starting from the crystal as relaxed in r²SCAN+D3", "program": "our DFT code", "run_in": "r²SCAN+D3", "as_run": ["Our DFT code calculated the response to a field and the vibrations at Γ by perturbation theory in r²SCAN+D3, for the relaxed crystal."], "by_quantity": ["birefringence: r²SCAN+D3, of the electrons alone, at long wavelengths; in size", "refractive index: r²SCAN+D3, of the electrons alone, at long wavelengths"], "in_general": "Perturbation theory gives the electronic permittivity and, except in most magnets, the Born charges. Where it can't take the ground state's functional, another stands in. Harmonic vibrations give the ions' part. Against measurements, r²SCAN's electronic permittivity was typically 5% off (HSE06's 2%), at worst 31% high or 66% low, and the top frequency 3%. Across 120 crystals, r²SCAN's static permittivity was typically 4% off below 20, and 21% above. Our DFT code gives the electrons' response and force constants. A repeat uses VASP. Our own scripts take slopes where runs give only forces or Berry phases, impose symmetry and sum rules, find the modes, and apply Gonze and Lee's formulas.", "caveats": ["In our tests r²SCAN's ε∞ was 7% above measurement in GaAs, but 29% in Cu₂O, whose band edge has d states."]}, "notes": ["Our DFT code calculated the response to a field and the vibrations at Γ by perturbation theory in r²SCAN+D3, for the relaxed crystal."], "caution": "Some of these results are doubtful; see the notes after them.", "values": {"electronic_permittivity": 4.53, "static_permittivity": 6.6, "refractive_index": 2.128, "birefringence": 0, "lowest_optical_vibration_at_Γ_in_cm⁻¹": 168, "highest_vibration_at_Γ_without_the_longitudinal_shift_in_cm⁻¹": 168, "highest_vibration_at_Γ_with_the_longitudinal_shift_in_cm⁻¹": 202}, "structure": {"cell": {"a": 5.321}, "sites": [["Cu", "4a", 0, 0, 0], ["Cl", "4c", 0.25, 0.25, 0.25]], "relaxed_in": "r²SCAN+D3", "starting_structure": "a measured one from the Crystallography Open Database"}, "notes_on_the_results": {"notes": ["Electronic permittivity ε∞, with the ions held: 4.53. Well below the gap and above the vibrations, the mean gives a refractive index of 2.128. In r²SCAN+D3, whose gaps are usually too narrow, the least direct gap is only 1.01 eV, so the index and the figures that follow from it may be too large. In our tests r²SCAN's ε∞ was 7% above measurement in GaAs, but 29% in Cu₂O, whose band edge has d states.", "Born charges in e, as means over directions: Cu +1.01, Cl −1.01.", "Static permittivity, with the ions free and the cell held: 6.60. The ions' part comes from the vibration at 168 cm⁻¹, whose kinetic energy is 64% Cl and 36% Cu.", "Optical vibrations at Γ, without the longitudinal shift, in cm⁻¹: 168* (×3). Those marked * are infrared-active. With the field that a long polar wave brings, the highest frequency in any direction is 202 cm⁻¹."], "on_the_method": {"caveats": ["In r²SCAN+D3, whose gaps are usually too narrow, the least direct gap is only 1.01 eV, so the index and the figures that follow from it may be too large."]}}, "run_times": {"this_calculation": ["Our DFT code, r²SCAN+D3 DFPT Γ-point phonons, permittivity and Born charges with their ground state (2 atoms, 8×8×8 k-mesh, 8×8×8 k-mesh for the field's response in a reduced basis): 28 s on 4 vCPUs (Intel Xeon)."]}}